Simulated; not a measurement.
{"formula": "PdV3O9", "space_group": "C2/c", "property": "orbital make-up of the electronic states", "method": {"name": "r²SCAN, with Löwdin's projections of the states", "program": "our DFT code", "known_error": "In our tests on 61 crystals, our DFT code and VASP agreed within 0.05 eV on a centre and 1 point on a share nine times in ten, but another choice of orbitals often changes a share by 10 to 60% of itself, and typically moves a centre by 0.1 eV, or by 0.3 for an early metal's d and 0.7 for a metal's p."}, "notes": ["Our DFT code projects the states on free atoms' orbitals, made orthogonal by Löwdin's method, and our own script averages over energy, so counts and shares are approximate.", "A shell's centre is the mean energy of the middle 80% of its filled states, over all its element's atoms, and its marks are the means around their 10% and 90% points. Its count includes its share of the bonds, so a formally empty shell has one too.", "What a shell has below the lowest energy that is counted, as in the 2s bands of N, O and F, is left out, so its count can be short.", "Energies are from the valence-band top, and states are counted down to −12 eV. A shell may have gaps between its marks, so its centre is a mean and needn't be a level. Weight in a distant band can pull a mark far out, and the centre too.", "The shares of the highest filled and the lowest empty state are means over any states that are degenerate with them. Those within 0.3 eV can differ, since a flatter band nearby can outweigh that state.", "The rest of the states lies in shells that aren't named, such as most elements' outer s, or in no orbital, as between the atoms. Most metals' empty p shells aren't projected on, so their neighbours' counts and shares take in part of that weight.", "The remaining notes are on the crystal's structure and ground state.", "r²SCAN can choose the wrong magnetic order, or give one to a crystal that really has none."], "caution": "The crystal's structure or ground state is in some doubt; see the notes after the results.", "values": {"filled_shells": {"Pd 4d": {"electrons_per_atom": 7.9, "centre_eV": -3.58, "lower_mark_eV": -6.3, "upper_mark_eV": -1.0}, "V 3d": {"electrons_per_atom": 2.9, "centre_eV": -4.48, "lower_mark_eV": -5.8, "upper_mark_eV": -2.3}, "O 2p": {"electrons_per_atom": 4.7, "centre_eV": -3.62, "lower_mark_eV": -5.7, "upper_mark_eV": -1.6}}, "shares_within_0.3_eV_of_the_valence_band_top_percent": {"Pd 4d": 39, "O 2p": 36, "V 3d": 16, "the rest": 9}, "shares_within_0.3_eV_of_the_conduction_band_bottom_percent": {"Pd 4d": 36, "V 3d": 35, "O 2p": 20, "the rest": 9}, "shares_of_the_highest_filled_state_percent": {"O 2p": 39, "Pd 4d": 39, "V 3d": 13, "the rest": 9}, "shares_of_the_lowest_empty_state_percent": {"V 3d": 43, "Pd 4d": 33, "O 2p": 15, "the rest": 9}}, "structure": {"cell": {"a": 13.896, "b": 7.063, "c": 9.958, "beta": 125.1}, "sites": [["Pd", "4c", 0.25, 0.25, 0], ["V", "4e", 0, 0.4849, 0.25], ["V", "8f", 0.1191, 0.1125, 0.1762], ["O", "4a", 0, 0, 0], ["O", "8f", 0.0705, 0.34, 0.1895], ["O", "8f", 0.0981, 0.3818, 0.9106], ["O", "8f", 0.1572, 0.0107, 0.8387], ["O", "8f", 0.238, 0.1303, 0.1708]], "relaxed_in": "r²SCAN", "starting_structure": "a calculated one from the Alexandria database"}, "ground_state": {"method": "r²SCAN", "program": "our DFT code", "energy_above_hull_meV_per_atom": 41, "magnetic_order": "antiferromagnetic"}, "notes_on_the_results": {"notes": ["The remaining notes are on the crystal's structure and ground state.", "Without a U, the gap in r²SCAN of a compound with moments on an open d shell can be several times too narrow."]}, "run_times": {"this_property": ["Our DFT code, r²SCAN single point with density of states (52 atoms, 36 k-points, 240-point k-mesh for the density of states, spin-polarised): 10 min on 16 vCPUs (AMD EPYC)."]}}